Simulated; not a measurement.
{"step": "AlH(acac)* → AlH* + acac*", "abbreviations": {"acac": "acetylacetonate, C5H7O2"}, "face": "Ru(0001)", "about": "Part of a network of reactions for the thermal atomic layer deposition of Ru on itself. The slab was cut from the crystal at rev-vdW-DF2's lattice (a = 2.711, c = 4.276 Å), and is 6.4 Å thick, with its lowest 50% of atoms held. In rev-vdW-DF2's tests of this slab with Cl, CO and an adatom, a finer k-mesh than the energies' moved an energy of adsorption by up to 0.01 eV (0.5%), a wider cell (where the site was the same) by 0.01 eV (0.6%), and more held layers by 0.07 eV (3.3%), where the percentages are of those energies' mean size.", "method": "Plane-wave PAW DFT in our DFT code. rev-vdW-DF2 made the structures and vibrations, from starts that learned potentials proposed, and r²SCAN+rVV10, optB88-vdW and RPBE are single points on those structures. optB88-vdW is close kin to rev-vdW-DF2, so their agreement shows little, and RPBE has no dispersion, so it binds large fragments too weakly. A star marks what is adsorbed. Each fragment is alone in its cell on a clean face, where a film that grows is crowded and rough. Energies are electronic, with no zero-point energy unless they say so. The slab is Ru64, with its lowest 32 atoms held, in a cell of 1.02 nm² by 25 Å, with a dipole correction. Its k-mesh is 2×2 shifted for structures and 3×3 shifted for energies, which are extrapolated from a Gaussian smearing of 0.2 eV. Each energy had a search for lower electronic states. rev-vdW-DF2's also tested for a magnet, and the other methods have spin only where it found one. Wavenumbers are with the slab held still, so by the reduced mass the stretch of a bond to one of its atoms is too low, by up to about half where that atom is much the lighter. Reactants and products are each at their lowest found, and apart, from runs that aren't among those timed here. Atoms count as bonded within 1.22 times the sum of their covalent radii plus 0.1 Å, and hollows of different stacking aren't told apart.", "search": "The learned potential PET-MAD began 32 scans, and refined the lowest, which it also tried at 24 other places. Another learned potential climbed from 32 copies of the lowest tops. DFT tried 2 of the lowest paths, and a lower one may exist. Moves between sites and conformers are taken to be faster than the step. One calculator jumped between all these structures, which is the likely cause of any warning on its trajectory's energy.", "known_errors": ["Against 15 barriers of small molecules on Ru, Rh, Ir and NiAl, derived from measurements (three are those of functionals that match molecular beams, one of them RPBE), the mean absolute error was 0.41 eV (46% of the mean size) in rev-vdW-DF2, 0.50 (55%) in r²SCAN+rVV10, 0.35 (39%) in optB88-vdW and 0.16 (18%) in RPBE. On average rev-vdW-DF2 put the 7 from the gas 0.56 eV (77%) too low, the 5 splittings on the surface 0.29 eV (31%) too low and the 3 recombinations 0.28 eV (22%) too high. In rev-vdW-DF2, 29 differences between them of over 0.2 eV (0.87 on average) were 58% off, and 86% had the right sign. So rev-vdW-DF2 missed our pass mark (0.2 eV and 25%, with differences under 50% off and 85% right in sign). RPBE met it. Trends between faces are barely tested. No measured case had a halogen, a precursor or a large ligand, or was on Mo or a silicide.", "In all 26 whole reactions that were checked against tabulated enthalpies (of metal halides, carbonyls and RuO₄), all four methods put the way from the gaseous precursor to the film too far uphill, by a mean 1.6 to 1.9 eV a molecule (47% to 57% of the mean size). Their spread doesn't show this error, and how it's shared among the steps is unknown.", "A random 162 steps were searched again on PET-MAD alone, about three times as hard and from another seed. In rev-vdW-DF2 its top was over 0.1 eV lower (about 14% of a typical barrier) in 24, and that much higher in 11. Only 10 of the lower ones were converged saddles that lead to the products, and those were at most 0.5 eV lower.", "As a test of the program alone, VASP made r²SCAN+rVV10 single points on the same structures for 1099 steps of smaller fragments without spin. Its barriers differed from our DFT code's by a mean 0.004 eV (0.6% of their mean size), and by at most 0.03."], "outcome": "The top is a saddle that was converged on DFT's forces, with a negative curvature along its mode. DFT relaxations from its two sides gave the structures before and after it. Those could stop at 0.05 eV/Å, so either may be a shelf and no true minimum.", "top_above_the_reactants_eV": {"rev-vdW-DF2": 1.3, "r²SCAN+rVV10": 1.27, "optB88-vdW": 1.46, "RPBE": 2.31, "range": "1.04 eV, 66% of their mean size (0.19 eV without RPBE)"}, "reaction_energy_eV": {"rev-vdW-DF2": 0.92, "r²SCAN+rVV10": 0.94, "optB88-vdW": 1.11, "RPBE": 1.98, "range": "1.06 eV, 86% of their mean size (0.19 eV without RPBE)", "signs": "agree"}, "rates": {"about": "By transition-state theory, at kT/h over the highest in free energy of the top and the two sides, with no tunnelling, diffusion or count of equivalent paths. Where two fragments meet, a constant is per site, and is to be multiplied by both coverages. The adsorbate's atoms vibrate harmonically on a rigid slab, with imaginary modes and those under 50 cm⁻¹ raised to that, which understates the entropy of what is loosely bound.", "°C": [200, 300, 400], "forward": {"rev-vdW-DF2_zero_point_change_to_the_top_eV": -0.15, "rev-vdW-DF2_prefactor_over_the_top_at_300_°C_per_s": "3.1e+11", "log10_rate_constant_per_s": {"rev-vdW-DF2": [-0.7, 1.4, 3.0], "r²SCAN+rVV10": [-0.4, 1.7, 3.2], "optB88-vdW": [-2.5, 0.0, 1.7], "RPBE": [-11.5, -7.5, -4.6], "range": [11.1, 9.2, 7.8], "range_without_RPBE": [2.1, 1.7, 1.5]}}, "backward": {"rev-vdW-DF2_zero_point_change_to_the_top_eV": -0.07, "rev-vdW-DF2_prefactor_over_the_top_at_300_°C_per_s": "1.4e+13", "log10_rate_constant_per_s": {"rev-vdW-DF2": [9.8, 10.4, 10.9], "r²SCAN+rVV10": [10.4, 10.9, 11.3], "optB88-vdW": [10.1, 10.7, 11.1], "RPBE": [10.3, 10.9, 11.2], "range": [0.6, 0.5, 0.4], "range_without_RPBE": [0.6, 0.5, 0.4]}}}, "in_rev-vdW-DF2": {"apart": {"AlH(acac)*": "Al to 3 Ru; O to 1 Ru; H to 1 Ru", "AlH*": "Al to 3 Ru; H to 1 Ru", "acac*": "C to 1 Ru (×2); O to 2 Ru (×2); C to 2 Ru"}, "along_the_path": {"before": {"eV_against_the_top_on_the_structures_mesh": -1.09, "parting_Al1–O15_Å": 1.88, "bonded": "Al to 3 Ru; H to 1 Ru (×2); O to 1 Ru (×2); C to 1 Ru"}, "top": {"eV_against_the_top_on_the_structures_mesh": 0.0, "parting_Al1–O15_Å": 2.82, "bonded": "Al to 3 Ru; H to 1 Ru (×2); O to 1 Ru (×2); C to 1 Ru"}, "after": {"eV_against_the_top_on_the_structures_mesh": -0.03, "parting_Al1–O15_Å": 3.35, "bonded": "Al to 3 Ru; H to 1 Ru (×2); O to 1 Ru (×2); C to 1 Ru"}}, "at_the_top": {"bonds_to_the_slab_Å": {"Al1–Ru(s)": [2.48, 2.49, 2.87], "H3–Ru(s)": [1.94], "O7–Ru(s)": [2.06], "C8–Ru(s)": [2.2], "H14–Ru(s)": [1.98], "O15–Ru(s)": [2.09]}, "own_bonds_Å": {"C2–H3": 1.16, "C2–C6": 1.5, "C6–O7": 1.31, "C6–C8": 1.45, "C8–C10": 1.44, "C10–C11": 1.5, "C11–H14": 1.15, "C10–O15": 1.31, "Al1–H16": 1.59}, "bader_charge_e": 0.24, "bader_charges_e": {"Al1": 1.72, "C2": -0.05, "C6": 0.67, "O7": -1.06, "C8": -0.13, "C10": 0.67, "C11": -0.04, "O15": -1.1}, "work_function_eV": {"clean": 5.3, "with_it": 4.38}, "d_band_centre_of_the_bonded_atoms_when_clean_eV": -1.46, "largest_move_of_a_slab_atom_Å": 0.06, "wavenumbers_cm-1": "72i 79 105 113 144 144 165 208 233 249 302 311 316 328 367 397 406 423 454 511 585 603 787 867 886 947 955 981 989 1121 1168 1257 1275 1325 1346 1378 1382 1410 1470 1485 1839 2264 2341 2942 2949 3046 3049 3064", "structure_Å": "Al1 0.00 0.00 2.03; C2 -2.27 -5.78 2.63; H3 -1.89 -6.57 1.87; H4 -3.25 -6.10 2.98; H5 -1.50 -5.92 3.41; C6 -2.22 -4.34 2.19; O7 -1.04 -3.80 2.07; C8 -3.45 -3.58 2.24; H9 -4.32 -4.09 2.66; C10 -3.52 -2.14 2.22; C11 -4.79 -1.49 2.67; H12 -5.58 -2.20 2.95; H13 -4.56 -0.80 3.49; H14 -5.25 -0.74 1.92; O15 -2.47 -1.36 2.11; H16 0.02 0.04 3.62; Ru(s) -0.94 1.11 0.00; Ru(s) 0.48 -1.33 -0.02; Ru(s) 1.78 1.02 0.02; Ru(s) -2.29 -6.05 0.04; Ru(s) -0.89 -3.65 0.01; Ru(s) -3.66 -3.66 0.05; Ru(s) -5.03 -1.28 0.03; Ru(s) -2.26 -1.27 0.03"}}, "run_times": ["a search for a fragment's poses with the learned potential PET-MAD (80 atoms): 747 s on 16 vCPUs (AMD EPYC).", "a search for a step's saddles with the learned potential PET-MAD (80 atoms): 1,710 s on 16 vCPUs (Intel Xeon).", "rev-vdW-DF2 search for a saddle and its ends in our DFT code, with the learned potential PET-MAD choosing the steps, 2 runs (80 atoms): 499 to 504 s each on 16 vCPUs (AMD EPYC).", "rev-vdW-DF2 relaxation of a slab in our DFT code (64 atoms): 29 s on 16 vCPUs (AMD EPYC).", "rev-vdW-DF2 single point on a slab in our DFT code, with a search for lower electronic states, 3 runs (64 to 80 atoms): 18 to 319 s each on 16 vCPUs (AMD EPYC).", "r²SCAN+rVV10 single point on a slab in our DFT code, with a search for lower electronic states, 2 runs (64 to 80 atoms): 115 to 186 s each on 16 vCPUs (AMD EPYC).", "optB88-vdW single point on a slab in our DFT code, with a search for lower electronic states, 2 runs (64 to 80 atoms): 35 to 53 s each on 16 vCPUs (AMD EPYC).", "RPBE single point on a slab in our DFT code, with a search for lower electronic states, 2 runs (64 to 80 atoms): 31 to 61 s each on 16 vCPUs (AMD EPYC, Intel Xeon).", "searches for saddles and their ends with a learned potential, and not DFT (80 atoms): 23 s on one shared H100.", "rev-vdW-DF2 force constants of an adsorbate by finite differences in our DFT code, 3 runs (80 atoms): 584 to 765 s each on 16 vCPUs (AMD EPYC, Intel Xeon)."]}